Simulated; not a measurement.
{"formula": "Sc2MgAu", "space_group": "P4/mmm", "property": "Bader charges", "method": {"name": "r²SCAN, with Bader's analysis of the density", "program": "our DFT code", "known_error": "In our tests on over 100 crystals, our DFT code's and VASP's mean charges of an element differed by 0.01 e in the median, and by about 0.3 e at most, in perchlorates, where our DFT code's match a calculation with all the electrons."}, "notes": ["A Bader charge is not an oxidation state: in a salt it's usually smaller, and in an alloy it also counts how the atoms share the space.", "Our own script averages the atoms' charges, and gives any maximum of the density on a bond between two like atoms of a non-metal or metalloid to those atoms.", "Electrons between the atoms, as in an electride, count as an atom's unless the density has a maximum there.", "The values leave out spin–orbit coupling."], "structure": {"cell": {"a": 3.502, "c": 6.828}, "sites": [["Sc", "2g", 0, 0, 0.2679], ["Mg", "1c", 0.5, 0.5, 0], ["Au", "1d", 0.5, 0.5, 0.5]], "relaxed_in": "r²SCAN", "starting_structure": "a calculated one from the Alexandria database"}, "values": {"mean_charges_e": {"Sc": 1.35, "Mg": -0.34, "Au": -2.35}, "mean_basin_volumes_Å3": {"Sc": 13.9, "Mg": 22.0, "Au": 33.9}}, "ground_state": {"method": "r²SCAN", "program": "our DFT code", "energy_above_hull_meV_per_atom": 73, "magnetic_order": "none"}, "run_times": {"this_property": ["Our DFT code, r²SCAN single point with Bader charges (4 atoms, 2,560 k-points): 18 s on 4 vCPUs (Intel Xeon)."]}}